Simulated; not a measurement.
{"formula": "GeO", "space_group": "Imm2", "property": "band gap under pressure", "method": {"name": "r²SCAN+rVV10, from cells of slightly less and more volume with the shape and atoms relaxed, at 0 K", "program": "dft", "known_error": "In our tests of r²SCAN on nine mostly stiff crystals without moments, the gap's dE/d ln V was on average 1.0 eV from the measured one and its dE/dP 7 meV per GPa, though a soft crystal's error per GPa can be many times that."}, "notes": ["Its molecules, chains or layers are only weakly bound to one another, so the modulus, and any slope per GPa, is rough.", "The remaining notes are on the crystal's structure and ground state.", "The gap in r²SCAN+rVV10 is typically 20 to 30% too narrow, by our tests."], "caution": "Some of these results are doubtful; see the notes after them.", "structure": {"cell": {"a": 2.956, "b": 12.973, "c": 4.137}, "sites": [["Ge", "4d", 0, 0.1606, 0], ["O", "4d", 0, 0.2887, 0.244]], "relaxed_in": "r²SCAN+rVV10", "starting_structure": "a calculated one from the Alexandria database"}, "values": {"gap_slope_with_pressure_meV_per_GPa": -315, "gap_slope_with_log_volume_eV": 2.67, "least_direct_gap_slope_with_log_volume_eV": 2.78, "hydrostatic_bulk_modulus_GPa": 8.5}, "ground_state": {"method": "r²SCAN+rVV10", "program": "dft", "energy_above_hull_meV_per_atom": 265, "band_gap_eV": 2.59, "magnetic_order": "none"}, "notes_on_the_results": {"notes": ["With 2% less and more volume (steps of 0.02 in ln V), and the shape and atoms relaxed, the pressure changes by +0.19 and −0.15 GPa, which is a bulk modulus of 8.5 GPa. Each 1% of volume changes a by 0.02%, b by 0.59% and c by 0.39%.", "The r²SCAN+rVV10 gap changes by −56 meV when squeezed and by +51 meV when stretched, so dE/d ln V is 2.67 eV and dE/dP is −315.0 meV per GPa.", "The least direct gap changes by −59 meV when squeezed and by +53 meV when stretched, so its dE/d ln V is 2.78 eV and its dE/dP is −327.6 meV per GPa.", "In this method a strain lowers the structure's energy, so it is mechanically unstable, and these results are for it with its symmetry kept.", "The remaining notes are on the crystal's structure and ground state.", "Another structure of this formula, one built by analogy with a form of PbO, in space group Pca2_1, lies 95 meV per atom below the crystal."]}, "run_times": {"this_property": ["r²SCAN+rVV10 relaxation in a fixed cell, 8 runs (4 atoms, 560 k-points): from 9 s (1 step) to 20 s (5 steps) on 4 vCPUs (Intel Xeon), summing to 1.8 min.", "r²SCAN+rVV10 single point with band energies, 3 runs (4 atoms, 120 k-points, bands at 64 k-points): 7 s each on 4 vCPUs (Intel Xeon), summing to 21 s.", "Together these used 8.4 vCPU-minutes."]}}